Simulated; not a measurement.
{"formula": "B2CS", "space_group": "I-42d", "property": "effective masses", "method": {"name": "r²SCAN without spin–orbit coupling or phonons, as the bare bands' conductivity masses, averaged over each edge's carriers at 300 K", "program": "The DFT code and BoltzTraP2 26.3.1", "known_error": "In our tests against HSE06 with spin–orbit coupling, r²SCAN's mean masses were 8% off for the electrons of 12 semiconductors and 13% off for the holes of nine, which were mostly too light."}, "notes": ["A carrier's mass is the harmonic mean over directions.", "The distance to the next band is the least at one k-point, among the states within 0.1 eV of the edge.", "Coordinates of k are in the reciprocal axes of the conventional cell.", "The remaining notes are on the crystal's structure and ground state.", "The gap in r²SCAN is typically 20 to 30% too narrow, by our tests."], "caution": "Some of these results are doubtful; see the notes after them.", "values": {"electron_mass_mₑ": 0.38, "electron_masses_by_direction_mₑ": {"in the ab plane": 0.26, "along c": 5.7}, "electron_density_of_states_mass_mₑ": 0.93, "effective_density_of_conduction_states_at_300_K_per_cm3": 2.3e+19, "conduction_bottom_at": "near k = (0, 0, 0.24)", "distance_to_the_next_conduction_band_eV": 0.67, "hole_mass_mₑ": 0.37, "hole_masses_by_direction_mₑ": {"in the ab plane": 0.37, "along c": 0.36}, "hole_density_of_states_mass_mₑ": 0.86, "effective_density_of_valence_states_at_300_K_per_cm3": 2e+19, "valence_top_at": "Γ", "distance_to_the_next_valence_band_eV": 0.0}, "structure": {"cell": {"a": 4.149, "c": 8.201}, "sites": [["B", "8d", 0.1853, 0.25, 0.125], ["C", "4a", 0, 0, 0], ["S", "4b", 0, 0, 0.5]], "relaxed_in": "r²SCAN", "starting_structure": "a calculated one from the Alexandria database"}, "ground_state": {"method": "r²SCAN", "program": "dft", "energy_above_hull_meV_per_atom": 75, "magnetic_order": "none"}, "notes_on_the_results": {"notes": ["Two bands meet at the valence top.", "HSE06 puts the conduction bottom at Γ, so the electrons' masses may differ from these."]}, "run_times": {"this_property": ["r²SCAN single point with band energies, 7 runs (8 atoms, 128 k-points): from 6 s (bands at 1 k-point) to 14 s (bands at 320 k-points) on 4 vCPUs, summing to 73 s.", "BoltzTraP2, band interpolation and Boltzmann transport (8 atoms, 5 bands, 709 irreducible k-points): 49 s on 4 vCPUs (Intel Xeon).", "Together these used 8.1 vCPU-minutes."]}}